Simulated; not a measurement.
{"formula": "Sr4Bi2O", "space_group": "I4mm", "property": "band gap", "method": {"name": "HSE06, without phonons or spin–orbit coupling, but for the values that name the coupling", "program": "dft", "known_error": "In our tests on 56 compounds of Tl, Pb or Bi, HSE06 without spin–orbit coupling missed the measured gap by 0.5 eV on average, and was usually too wide."}, "notes": ["The change that spin–orbit coupling makes to the gap is from HSE06 made self-consistent with it.", "In our tests on 16 gaps under 4 eV, HSE06 with the coupling was 0.2 eV narrower than measured on average, and it can be 1 eV narrower in an ionic crystal.", "Coordinates of k are in the reciprocal axes of the conventional cell."], "values": {"band_gap_eV": 1.43, "gap_type": "indirect", "valence_top_at": "Γ", "conduction_bottom_at": "zone-boundary point k = (0, 0, 1)", "least_direct_gap_eV": 1.6, "least_direct_gap_at": "zone-boundary point k = (0, 0, 1)", "band_gap_with_spin_orbit_eV": 0.88, "least_direct_gap_with_spin_orbit_eV": 1.05}, "structure": {"cell": {"a": 4.995, "c": 17.521}, "sites": [["Sr", "2a", 0, 0, 0], ["Sr", "2a", 0, 0, 0.3353], ["Sr", "4b", 0, 0.5, 0.1631], ["Bi", "2a", 0, 0, 0.5253], ["Bi", "2a", 0, 0, 0.8028], ["O", "2a", 0, 0, 0.1549]], "relaxed_in": "r²SCAN+rVV10", "starting_structure": "a calculated one from the Materials Project"}, "ground_state": {"method": "r²SCAN+rVV10", "program": "dft", "energy_above_hull_meV_per_atom": 0, "band_gap_eV": 1.23, "band_gap_with_spin_orbit_eV": 0.73, "magnetic_order": "none"}, "run_times": {"this_property": ["HSE06 single point (7 atoms, 64 k-points): 9 s on 16 vCPUs (AMD EPYC).", "HSE06 single point with band energies (7 atoms, 25 k-points, bands at 1 k-point): 7 s on 16 vCPUs (AMD EPYC 9R45).", "HSE06+SOC single point with band energies (7 atoms, 25 k-points, bands at 1 k-point): 65 s on 16 vCPUs (AMD EPYC).", "Together these used 22 vCPU-minutes."]}}